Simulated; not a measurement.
{"formula": "Ca2AuZn", "space_group": "Amm2", "property": "orbital make-up of the electronic states", "method": {"name": "r²SCAN, with Löwdin's projections of the states", "program": "our DFT code", "known_error": "In our tests on 61 crystals, our DFT code and VASP agreed within 0.05 eV on a centre and 1 point on a share nine times in ten, but another choice of orbitals often changes a share by 10 to 60% of itself, and typically moves a centre by 0.1 eV, or by 0.3 for an early metal's d and 0.7 for a metal's p."}, "notes": ["Our DFT code projects the states on free atoms' orbitals, made orthogonal by Löwdin's method, and our own script averages over energy, so counts and shares are approximate.", "A shell's centre is the mean energy of the middle 80% of its filled states, over all its element's atoms, and its marks are the means around their 10% and 90% points. Its count includes its share of the bonds, so a formally empty shell has one too.", "In our tests against measurement (in arXiv:1505.05245 and arXiv:2007.11150), r²SCAN put the d states of Zn and Cd 1.6 to 3.2 eV too high.", "Energies are from the Fermi level, and states are counted down to −12 eV, or −17 for Zn 3d. A shell may have gaps between its marks, so its centre is a mean and needn't be a level. Weight in a distant band can pull a mark far out, and the centre too.", "Densities of states are of both spins, and are converged to about 5%, except beside narrow peaks and in dips. Those at the Fermi level are averaged over about 0.1 eV, so beside a steep edge they take in its tail.", "The empty d shell of Ca is projected on for the shares, and not for the counts.", "The d shell of Ca is wide enough to take in part of the neighbours' states, so its weight at the Fermi level can be too high.", "These states are calculated without spin–orbit coupling, which would split Au 5d."], "caution": "Some of these results are doubtful; see the notes after them.", "values": {"filled_shells": {"Au 5d": {"electrons_per_atom": 9.8, "centre_eV": -4.88, "lower_mark_eV": -5.4, "upper_mark_eV": -4.4}, "Zn 3d": {"electrons_per_atom": 10.0, "centre_eV": -7.51, "lower_mark_eV": -7.6, "upper_mark_eV": -7.3}}, "states_at_the_fermi_level_per_eV_per_atom": 0.63, "mean_states_per_eV_per_atom_in_ranges_from_the_fermi_level": {"−1.5 to 0 eV": 0.43, "−0.3 to 0 eV": 0.62, "0 to 0.3 eV": 0.64, "0 to 1.5 eV": 0.74}, "shares_at_the_fermi_level_percent": {"Ca 3d": 46, "Au 5d": 2, "the rest": 52}, "states_at_the_fermi_level_per_eV_per_atom_of_its_element": {"Ca 3d": 0.58, "Au 5d": 0.044, "Zn 3d": 0.005}}, "structure": {"cell": {"a": 4.409, "b": 4.196, "c": 11.094}, "sites": [["Ca", "2a", 0, 0, 0], ["Ca", "2b", 0.5, 0, 0.2879], ["Au", "2a", 0, 0, 0.7123], ["Zn", "2b", 0.5, 0, 0.5788]], "relaxed_in": "r²SCAN", "starting_structure": "a calculated one from the Alexandria database"}, "ground_state": {"method": "r²SCAN", "program": "our DFT code", "energy_above_hull_meV_per_atom": 21, "magnetic_order": "none"}, "notes_on_the_results": {"notes": ["Within 1.5 eV of the Fermi level the density of states, per eV and atom and averaged over about 0.1 eV, is highest (0.86) at the upper end of that range. Within 1.5 eV of the Fermi level it is lowest (0.30) at the lower end of that range.", "The rest of the states lies in shells that aren't named, such as most elements' outer s, or in no orbital, as between the atoms. At the Fermi level it is so large that the named shells are a poor description. Most metals' empty p shells aren't projected on, so their neighbours' counts and shares take in part of that weight."]}, "run_times": {"this_property": ["Our DFT code, r²SCAN single point with density of states, 2 runs (4 atoms, 648 k-points, 4,335-point k-mesh for the density of states): 23 to 28 s each on 16 vCPUs (AMD EPYC).", "Of these, the runs added for the analysis of the shells (methods run: r²SCAN) used 7.5 vCPU-minutes.", "Of these, the runs added for the analysis of the Fermi level (methods run: r²SCAN) used 6.1 vCPU-minutes.", "A calculation may also rest on runs that weren't added for it."]}}